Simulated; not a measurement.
{"formula": "C4H2CdN2O2", "space_group": "C2/c", "property": "electric field gradients and quadrupole couplings", "method": {"name": "r²SCAN+rVV10", "program": "dft", "known_error": "In our tests on 74 crystals, 83 quadrupole couplings of various elements lay typically 10% from the measured ones, and within 25% four times in five, though small ones can be far off."}, "notes": ["The gradients are for atoms at rest. Vzz is the tensor's principal value of largest size. A coupling is the size of eQVzz/h, for the isotope's tabulated quadrupole moment Q (Stone, IAEA, INDC(NDS)-0833, 2021). A site's number counts its element's sites in the structure's order.", "Our tests had no ²H, and no ¹⁴N in a molecule. Where water or a CH₃, NH₃ or NH₄ group turns, a measured coupling is an average, and can be far smaller.", "The remaining notes are on the crystal's structure and ground state.", "The gap in r²SCAN+rVV10 is typically 20 to 30% too narrow, by our tests."], "caution": "Some of these results are doubtful; see the notes after them.", "values": {"sites": {"Cd": {"Vzz_1e21_V_per_m2": -10.3, "asymmetry": 0.39}, "C1": {"Vzz_1e21_V_per_m2": 2.05, "asymmetry": 0.99}, "C2": {"Vzz_1e21_V_per_m2": 3.15, "asymmetry": 0.35}, "C3": {"Vzz_1e21_V_per_m2": 3.21, "asymmetry": 0.29}, "C4": {"Vzz_1e21_V_per_m2": 2.41, "asymmetry": 0.66}, "O1": {"Vzz_1e21_V_per_m2": 13.3, "asymmetry": 0.93, "isotope": "17O", "quadrupole_coupling_size_MHz": 8.25, "highest_NQR_line_MHz": 2.21}, "O2": {"Vzz_1e21_V_per_m2": -12.6, "asymmetry": 0.98, "isotope": "17O", "quadrupole_coupling_size_MHz": 7.79, "highest_NQR_line_MHz": 2.07}, "N1": {"Vzz_1e21_V_per_m2": 6.73, "asymmetry": 0.82, "Vzz_axis": "at 43° to its shortest bond (to C)", "isotope": "14N", "quadrupole_coupling_size_MHz": 3.32, "highest_NQR_line_MHz": 3.17}, "N2": {"Vzz_1e21_V_per_m2": 6.89, "asymmetry": 0.67, "Vzz_axis": "at 15° to its shortest bond (to N)", "isotope": "14N", "quadrupole_coupling_size_MHz": 3.41, "highest_NQR_line_MHz": 3.13}, "H1": {"Vzz_1e21_V_per_m2": 2.9, "asymmetry": 0.04, "isotope": "2H", "quadrupole_coupling_size_MHz": 0.2, "highest_NQR_line_MHz": 0.152}, "H2": {"Vzz_1e21_V_per_m2": 2.82, "asymmetry": 0.01, "isotope": "2H", "quadrupole_coupling_size_MHz": 0.195, "highest_NQR_line_MHz": 0.147}}}, "structure": {"cell": {"a": 12.171, "b": 10.191, "c": 7.573, "beta": 104.77}, "sites": [["Cd", "8f", 0.1336, 0.099, 0.4303], ["C", "8f", 0.0996, 0.1894, 0.9935], ["C", "8f", 0.1089, 0.3285, 0.9888], ["C", "8f", 0.1407, 0.3851, 0.8476], ["C", "8f", 0.1587, 0.3044, 0.7036], ["O", "8f", 0.0673, 0.1276, 0.1222], ["O", "8f", 0.179, 0.3512, 0.5568], ["N", "8f", 0.1227, 0.1176, 0.8606], ["N", "8f", 0.1504, 0.1737, 0.717], ["H", "8f", 0.0903, 0.3859, 0.0981], ["H", "8f", 0.1495, 0.4905, 0.8404]], "relaxed_in": "r²SCAN+rVV10", "starting_structure": "a measured one from the Crystallography Open Database"}, "ground_state": {"method": "r²SCAN+rVV10", "program": "dft", "energy_above_hull_meV_per_atom": 250, "magnetic_order": "none"}, "notes_on_the_results": {"notes": ["By Löwdin's projections, N1's p orbital along the axis of Vzz holds 1.04 electrons, and the two across it 1.43 each on average; N2's p orbital along the axis of Vzz holds 1.04 electrons, and the two across it 1.44 each on average. These counts move charge from anions to cations, so they compare only between sites with like neighbours, and to about 0.03 electron. In our tests such counts followed large changes of a gradient, but not always those of about 10%.", "Where the asymmetry is near 1, Vzz's sign and axis say little."]}, "run_times": {"this_property": ["r²SCAN+rVV10 single point with electric field gradients (44 atoms, 105 k-points): 18 s on 16 vCPUs (AMD EPYC).", "r²SCAN+rVV10 single point (44 atoms, 105 k-points): 29 s on 16 vCPUs (AMD EPYC).", "Together these used 13 vCPU-minutes."]}}